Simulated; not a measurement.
{"material": "amorphous SiO₂/largely crystalline HfO₂ with an oxide layer of Tc", "family": "dipole layers between amorphous silica and largely crystalline hafnia", "design": {"dopant": "Tc", "codopant": null, "share": 50}, "added_cations_1e14_per_cm2": {"Tc": 7.26}, "method": "Learned potentials made this structure. NEP89 quenched the two films, and PET-MAD relaxed them, and then, with every mass set to 25 u, melted the middle of the stack at 5000 K, held it at 3200 K for 4.5 ps, cooled it to 1400 K in 9 ps and then to 100 K, and relaxed it. r²SCAN at 500 eV (PAW, Γ point, dipole correction) then relaxed it for up to 12 steps, towards 0.12 eV/Å. Atoms tagged 0 stayed where the potentials put them, and those tagged 2 moved as one body. The undoped stacks' and crystalline oxides' values were calculated beforehand in the DFT code, with the same PAW files. A threshold shift is the vacuum step of a blank, which is the same stack with a layer of HfO₂, less this stack's. In trials with Tc alone, no chain of bonds joined the silica to the hafnia in 8 of 11 cells. The shift of such a cell is that of two separate faces with the oxide between them, and not of a bonded gate stack.", "check_against_measurements": "This method missed its check: for six elements, differences between mean shifts were 0.32 V off, where 0.25 was allowed and predicting no change gives 0.44. That supports a large change's direction, and not its size. The other quantities are unchecked. No measured shift was compared for Tc.", "limits": "There is no silicon channel, gate metal or fixed charge, and the layer was put at the interface by hand. The potentials have no explicit long-range electrostatics. PET-MAD's energies favour large dipoles more than r²SCAN's do, so it probably exaggerates differences between layers. The slab's free faces can set its gap. The melt's height is fixed by an assumed volume for each oxide, which the added thickness mostly repeats.", "note": "This is one small glass. Its step scatters from glass to glass by 0.6 to 1.2 V, depending on the layer, so only the mean of many is a prediction. A state's shares are as the DFT code divides it among the atoms, and another division would give other shares.", "zero_of_the_shifts": "The blank only adds HfO₂ to HfO₂, which should shift nothing, yet its vacuum step lies 0.26 ± 0.05 V from that of the stack with no layer, for an unknown cause. So the zero of these shifts is unsure by about that much, and those from the blank were mostly more negative than the measured ones.", "left_out_of_the_mean_because": "the gap was under 0.2 eV", "r2SCAN": {"vacuum_step_hafnia_less_silica_eV": -2.287, "slab_gap_eV": 0.006, "highest_filled_state_shares": {"O": 0.93, "Si": 0.03, "Hf": 0.0, "Tc": 0.03}, "lowest_empty_state_shares": {"O": 0.5, "Si": 0.0, "Hf": 0.01, "Tc": 0.49}, "threshold_shift_V": 0.743, "largest_force_left_eV_per_angstrom": 0.129, "dopants": {"Tc": {"effective_coordination_number": 3.94, "oxygen_bond_angstrom": 1.737, "share_of_its_oxygens_on_Si": 0.03, "share_of_its_oxygens_on_Hf": 0.32}}, "Si_O_Si_bridges": 48, "oxygens_on_one_Si": 1, "O_O_bonds": 0}, "structure_from_the_learned_potentials": {"cell_angstrom": [10.5, 10.5, 33.0], "elements": "O Si Si Si O O O Si O O O O O O O Si O O Si Si O O Si O O Si O O Si O Si O Si O Si O O O Si O O O O O Si Si O O O Si O O O O Si O O Si O O O O O Si O Si O Si Si Si O O O O O Hf O Hf O O Hf Hf Hf Hf Hf O O O Hf O O O O Hf O Hf O O O O O O O O O O O O O Hf O Hf Hf O Hf Hf O O O O Hf Hf O O O Hf O O Hf O Hf Hf Hf O O O Hf O O O O Hf O O O O Tc O O O O O O O O O Tc O O O Tc O O O Tc Tc O O O O O O O O Tc O O O Tc Tc", "tags": "111010100110101011000100100011101000011111101111011010101000010100111010111121111111212121222221221212221222122122211111211122211122221122122121111111111111111111111111111111111111", "positions_angstrom": [[3.215, 7.406, 12.655], [6.613, 8.511, 10.627], [1.822, 8.177, 12.258], [6.634, 8.382, 7.726], [0.274, 1.306, 12.28], [3.826, 2.789, 9.041], [7.211, 7.026, 10.396], [9.465, 2.589, 8.494], [0.504, 2.255, 8.03], [8.768, 5.834, 13.453], [1.399, 7.957, 10.668], [0.215, 10.23, 7.987], [7.298, 9.498, 11.718], [9.564, 5.928, 6.306], [6.186, 1.021, 13.124], [0.152, 10.073, 6.352], [0.096, 3.53, 11.134], [7.357, 4.793, 11.487], [8.408, 1.641, 6.057], [4.251, 2.934, 7.501], [5.741, 6.997, 7.728], [1.986, 9.789, 12.423], [5.97, 5.375, 7.649], [7.142, 5.053, 6.585], [4.946, 5.959, 11.185], [5.689, 0.572, 6.319], [8.088, 7.968, 7.182], [10.138, 7.206, 8.617], [9.677, 2.242, 11.468], [0.92, 5.294, 12.642], [6.379, 5.626, 10.505], [8.391, 1.663, 7.692], [3.856, 2.747, 10.748], [6.766, 9.087, 9.168], [2.854, 0.858, 6.364], [1.548, 0.157, 5.692], [4.211, 0.313, 5.649], [1.211, 0.525, 10.134], [0.367, 6.869, 10.016], [10.319, 5.335, 21.576], [5.394, 2.781, 11.376], [5.314, 8.844, 13.379], [2.842, 3.935, 11.248], [4.683, 4.481, 7.202], [10.143, 6.349, 12.682], [4.865, 7.372, 12.367], [6.119, 6.48, 13.261], [9.235, 1.917, 9.94], [3.076, 2.492, 6.44], [6.614, 2.509, 12.536], [1.236, 5.492, 9.928], [6.43, 4.784, 9.084], [9.714, 6.619, 11.135], [9.149, 4.119, 8.097], [7.218, 5.278, 13.046], [2.651, 0.53, 7.975], [5.068, 8.372, 11.032], [9.586, 7.378, 7.083], [9.504, 0.503, 5.658], [8.792, 3.213, 5.658], [6.974, 1.133, 5.468], [3.098, 1.471, 11.474], [6.045, 9.573, 6.813], [1.679, 0.67, 11.662], [5.433, 1.809, 7.355], [8.686, 4.574, 6.603], [7.688, 9.689, 14.24], [6.498, 9.898, 13.105], [1.347, 4.542, 11.252], [1.196, 0.878, 8.609], [8.232, 2.295, 12.203], [10.424, 8.464, 6.186], [8.408, 7.827, 23.844], [3.105, 5.453, 21.822], [1.497, 2.61, 23.813], [8.628, 6.68, 22.064], [10.168, 1.254, 25.717], [3.134, 4.073, 23.394], [4.903, 7.842, 23.864], [8.57, 5.166, 23.487], [4.948, 1.374, 22.316], [10.221, 3.994, 23.374], [10.118, 9.276, 23.412], [6.686, 9.277, 23.306], [6.668, 5.033, 27.105], [1.388, 5.177, 23.646], [4.919, 8.985, 27.47], [4.802, 2.656, 23.849], [4.919, 7.617, 25.999], [7.787, 8.556, 21.6], [3.163, 3.783, 25.519], [6.667, 6.501, 25.711], [10.171, 3.782, 25.522], [10.167, 5.032, 27.108], [3.165, 1.253, 25.714], [8.464, 1.407, 22.25], [4.915, 3.736, 27.47], [1.42, 8.982, 27.471], [3.183, 4.507, 16.046], [10.166, 6.501, 25.715], [8.4, 10.421, 23.699], [1.42, 3.735, 27.482], [1.417, 0.924, 27.532], [8.417, 0.928, 27.531], [4.975, 10.396, 23.74], [8.414, 6.18, 27.529], [6.674, 3.78, 25.522], [4.918, 0.926, 27.524], [4.854, 5.156, 23.612], [4.918, 2.367, 25.998], [6.675, 9.03, 25.516], [1.329, 1.28, 22.18], [1.417, 7.616, 25.996], [1.416, 6.178, 27.529], [8.418, 7.619, 25.997], [1.453, 6.698, 22.217], [8.434, 2.666, 23.866], [3.018, 7.979, 21.922], [10.112, 0.186, 21.886], [1.431, 7.87, 23.916], [10.168, 10.279, 27.102], [3.191, 9.322, 23.421], [1.377, 10.364, 23.65], [4.935, 1.912, 20.173], [3.169, 6.502, 25.715], [6.67, 10.282, 27.101], [10.17, 9.031, 25.515], [1.867, 6.823, 15.393], [6.7, 4.254, 23.397], [10.298, 7.886, 21.967], [1.417, 2.369, 26.006], [8.42, 2.371, 26.004], [3.167, 10.278, 27.101], [8.423, 3.736, 27.48], [6.548, 9.181, 18.994], [10.203, 2.65, 21.927], [3.166, 5.031, 27.106], [6.671, 1.253, 25.711], [8.18, 1.803, 20.086], [4.919, 6.178, 27.532], [8.421, 8.985, 27.472], [4.708, 6.687, 22.151], [3.167, 9.03, 25.514], [6.642, 2.945, 21.907], [4.635, 10.363, 16.761], [8.322, 0.737, 16.546], [3.884, 1.342, 16.477], [3.208, 2.098, 18.064], [10.262, 9.609, 15.561], [2.65, 1.124, 15.36], [6.676, 0.417, 21.941], [1.027, 5.378, 17.723], [9.354, 4.85, 19.154], [5.019, 2.357, 15.782], [0.271, 1.766, 17.638], [0.482, 7.699, 13.13], [2.436, 5.89, 16.658], [1.892, 10.043, 17.727], [5.285, 6.862, 19.964], [1.46, 3.729, 19.715], [0.448, 5.182, 19.509], [3.212, 0.34, 22.022], [8.102, 8.51, 16.817], [3.549, 6.778, 17.556], [0.802, 0.491, 18.595], [6.638, 2.387, 19.53], [9.986, 10.041, 19.029], [6.665, 5.959, 22.098], [1.14, 6.724, 19.953], [6.474, 1.691, 18.025], [3.094, 2.809, 21.678], [6.687, 3.792, 13.604], [1.645, 1.199, 20.063], [7.995, 6.933, 19.909], [3.22, 2.957, 19.752], [5.514, 8.593, 21.607], [6.701, 4.028, 19.248], [3.982, 4.37, 19.423], [6.612, 7.992, 20.151], [8.606, 9.756, 15.801]]}, "structure_after_r2SCAN": {"cell_angstrom": [10.5, 10.5, 33.0], "elements": "O Si Si Si O O O Si O O O O O O O Si O O Si Si O O Si O O Si O O Si O Si O Si O Si O O O Si O O O O O Si Si O O O Si O O O O Si O O Si O O O O O Si O Si O Si Si Si O O O O O Hf O Hf O O Hf Hf Hf Hf Hf O O O Hf O O O O Hf O Hf O O O O O O O O O O O O O Hf O Hf Hf O Hf Hf O O O O Hf Hf O O O Hf O O Hf O Hf Hf Hf O O O Hf O O O O Hf O O O O Tc O O O O O O O O O Tc O O O Tc O O O Tc Tc O O O O O O O O Tc O O O Tc Tc", "tags": "111010100110101011000100100011101000011111101111011010101000010100111010111121111111212121222221221212221222122122211111211122211122221122122121111111111111111111111111111111111111", "positions_angstrom": [[3.232, 7.404, 12.652], [6.685, 8.522, 10.626], [1.82, 8.171, 12.261], [6.634, 8.382, 7.726], [0.259, 1.268, 12.277], [3.826, 2.789, 9.041], [7.252, 7.032, 10.406], [9.465, 2.589, 8.494], [0.504, 2.255, 8.03], [8.762, 5.83, 13.455], [1.403, 7.936, 10.681], [0.215, 10.23, 7.987], [7.336, 9.477, 11.759], [9.564, 5.928, 6.306], [6.171, 1.007, 13.11], [0.152, 10.073, 6.352], [0.103, 3.51, 11.18], [7.349, 4.797, 11.497], [8.408, 1.641, 6.057], [4.251, 2.934, 7.501], [5.741, 6.997, 7.728], [2.005, 9.779, 12.418], [5.97, 5.375, 7.649], [7.142, 5.053, 6.585], [4.982, 6.009, 11.166], [5.689, 0.572, 6.319], [8.088, 7.968, 7.182], [10.138, 7.206, 8.617], [9.676, 2.222, 11.472], [0.927, 5.292, 12.649], [6.437, 5.634, 10.474], [8.391, 1.663, 7.692], [3.844, 2.74, 10.732], [6.766, 9.087, 9.168], [2.854, 0.858, 6.364], [1.548, 0.157, 5.692], [4.211, 0.313, 5.649], [1.21, 0.518, 10.135], [0.365, 6.86, 10.009], [10.22, 5.351, 21.527], [5.383, 2.79, 11.386], [5.34, 8.822, 13.354], [2.852, 3.943, 11.243], [4.683, 4.481, 7.202], [10.158, 6.346, 12.693], [4.868, 7.352, 12.399], [6.079, 6.432, 13.265], [9.229, 1.932, 9.948], [3.076, 2.492, 6.44], [6.606, 2.496, 12.518], [1.219, 5.475, 9.94], [6.43, 4.784, 9.084], [9.722, 6.62, 11.151], [9.149, 4.119, 8.097], [7.236, 5.25, 13.066], [2.651, 0.53, 7.975], [5.117, 8.354, 11.067], [9.586, 7.378, 7.083], [9.504, 0.503, 5.658], [8.792, 3.213, 5.658], [6.974, 1.133, 5.468], [3.088, 1.476, 11.477], [6.045, 9.573, 6.813], [1.674, 0.661, 11.656], [5.433, 1.809, 7.355], [8.686, 4.574, 6.603], [7.614, 9.714, 14.357], [6.538, 9.912, 13.134], [1.346, 4.529, 11.26], [1.196, 0.878, 8.609], [8.221, 2.282, 12.204], [10.424, 8.464, 6.186], [8.322, 7.852, 23.979], [3.04, 5.473, 21.995], [1.412, 2.632, 23.982], [8.533, 6.724, 22.16], [10.077, 1.274, 25.86], [3.041, 4.11, 23.561], [4.827, 7.884, 24.012], [8.51, 5.181, 23.563], [4.86, 1.393, 22.465], [10.124, 3.992, 23.546], [10.064, 9.27, 23.566], [6.617, 9.307, 23.459], [6.577, 5.053, 27.249], [1.253, 5.202, 23.734], [4.828, 9.005, 27.613], [4.724, 2.693, 23.97], [4.829, 7.637, 26.143], [7.703, 8.601, 21.733], [3.073, 3.802, 25.663], [6.577, 6.521, 25.854], [10.08, 3.802, 25.666], [10.077, 5.051, 27.252], [3.075, 1.273, 25.858], [8.458, 1.368, 22.381], [4.824, 3.756, 27.613], [1.33, 9.002, 27.615], [3.62, 4.889, 16.521], [10.076, 6.521, 25.858], [8.353, 10.433, 23.832], [1.329, 3.755, 27.625], [1.326, 0.944, 27.675], [8.327, 0.948, 27.674], [4.906, 10.433, 23.879], [8.323, 6.2, 27.672], [6.584, 3.8, 25.666], [4.828, 0.946, 27.667], [4.766, 5.195, 23.791], [4.828, 2.387, 26.142], [6.584, 9.05, 25.66], [1.28, 1.306, 22.354], [1.326, 7.636, 26.14], [1.326, 6.198, 27.672], [8.328, 7.638, 26.141], [1.393, 6.74, 22.34], [8.282, 2.686, 23.948], [2.944, 8.01, 22.083], [10.087, 0.175, 22.012], [1.346, 7.894, 24.047], [10.077, 10.298, 27.246], [3.126, 9.349, 23.581], [1.311, 10.398, 23.815], [4.726, 2.058, 20.354], [3.079, 6.522, 25.858], [6.579, 10.302, 27.245], [10.079, 9.051, 25.659], [2.067, 6.951, 15.558], [6.599, 4.295, 23.54], [10.221, 7.879, 22.105], [1.326, 2.389, 26.149], [8.329, 2.391, 26.147], [3.076, 10.298, 27.244], [8.332, 3.756, 27.624], [6.446, 9.166, 19.101], [10.148, 2.657, 22.093], [3.076, 5.051, 27.25], [6.581, 1.273, 25.855], [8.161, 2.003, 20.276], [4.829, 6.198, 27.675], [8.33, 9.005, 27.616], [4.633, 6.718, 22.303], [3.076, 9.05, 25.658], [6.379, 3.069, 21.922], [4.593, 10.499, 16.704], [7.831, 0.289, 17.012], [3.927, 1.529, 16.543], [3.173, 2.203, 18.174], [9.974, 9.459, 15.993], [2.683, 1.472, 15.42], [6.616, 0.51, 22.078], [1.218, 5.515, 17.902], [9.389, 5.247, 18.961], [5.108, 2.543, 15.94], [0.136, 1.724, 17.716], [0.499, 7.689, 13.157], [2.634, 6.194, 16.941], [1.914, 10.122, 17.786], [5.173, 6.867, 20.149], [1.192, 3.714, 19.785], [0.407, 5.3, 19.63], [3.136, 0.357, 22.156], [7.739, 8.068, 16.73], [3.492, 7.292, 17.876], [0.79, 0.508, 18.67], [6.608, 2.678, 19.868], [10.074, 9.99, 19.213], [6.576, 5.989, 22.278], [1.194, 6.791, 20.092], [6.235, 1.934, 18.412], [2.873, 2.857, 21.828], [6.688, 3.776, 13.602], [1.653, 1.305, 20.142], [7.902, 6.952, 20.073], [3.064, 2.888, 19.907], [5.43, 8.651, 21.754], [6.762, 4.286, 19.479], [3.597, 4.424, 19.635], [6.5, 8.012, 20.293], [8.295, 9.498, 16.046]]}, "run_times": ["melt and quench of 2 cells with the learned potential PET-MAD, 64 runs (180 atoms): 2,883 to 8,793 s each on 4 vCPUs (AMD EPYC, Intel Xeon).", "r²SCAN relaxation, 114 runs (180 atoms): 167 to 1,161 s each on 16 vCPUs (AMD EPYC, Intel Xeon).", "HSE06 single point, 4 runs (180 atoms): 916 to 1,909 s each on 16 vCPUs (AMD EPYC, Intel Xeon).", "r²SCAN relaxation (180 atoms): 895 s on 16 vCPUs (AMD EPYC)."]}